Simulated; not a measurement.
{"formula": "MgNi12B5", "space_group": "Immm", "property": "optical response and colour of a metal", "method": {"name": "r²SCAN", "program": "dft", "known_error": "In our tests on 21 metals, its reflectance near 633 nm missed the measured one by 4 percentage points in the median, but by 19 to 28 in copper, TiN and AuAl₂, and in an earlier test by 38 in VN."}, "notes": ["The spectrum is that of independent particles, without local fields or spin–orbit coupling. The free electrons' damping isn't calculated, but taken as 0.1 eV. The transitions between bands are smeared by 0.1 eV, and their lifetimes, which would smooth peaks and dips, are left out.", "A reflectance is a flat surface's at normal incidence, and the colour is that of its mirror reflection in daylight. They and ε are means over polarisations. The film is free-standing and has that mean ε, and the sunlight is AM1.5G. The sphere is far smaller than the wavelength, and a value for a range is a mean over photon energy.", "The lowest plasmon is taken as the first energy at which ε₁ rises through zero with an ε₂ under 2, or under 5 if that zero is sharp. The strongest peak of energy loss can lie far higher. Over 8 eV ε₁ often grazes zero, so the plasmon can be many eV wide, and another zero could have counted. Its energy hasn't been tested against measurement."], "values": {"unscreened_plasma_energy_of_free_electrons_eV": 2.39, "least_unscreened_plasma_energy_over_polarisations_eV": 2.11, "polarisation_of_plasmon_and_onset": "along b", "lowest_plasmon_eV": 18.47, "interband_onset_eV": null, "reflectance_percent": {"450 nm": 56, "550 nm": 58, "633 nm": 60, "650 nm": 61}, "permittivity_at_633_nm": {"ε1": -5.8, "ε2": 21}, "interband_ε2": {"0.5 eV": 113, "0.75 eV": 80, "1 eV": 46, "1.25 eV": 36, "1.5 eV": 30, "2 eV": 20, "3 eV": 11, "5 eV": 7.2}, "plasmonic_quality_−ε1/ε2_at_633_nm": 0.28, "colour_CIELAB": {"L*": 81, "a*": 1, "b*": 2, "C*": 2}, "sunlight_absorbed_by_an_opaque_piece_percent": 37, "daylight_through_a_10_nm_film_percent": 23, "width_of_hyperbolic_range_eV": 0.0, "absorption_of_a_small_sphere_in_water_um2_per_um3": {"400 to 700 nm": 18, "700 to 1350 nm": 4.4}, "mean_interband_ε2_from_800_to_2500_nm": 57}, "structure": {"cell": {"a": 6.65, "b": 6.672, "c": 7.52}, "sites": [["Mg", "2a", 0, 0, 0], ["Ni", "8l", 0, 0.1867, 0.2788], ["Ni", "8m", 0.313, 0, 0.1796], ["Ni", "8n", 0.218, 0.3183, 0], ["B", "2c", 0.5, 0.5, 0], ["B", "4h", 0, 0.3539, 0.5], ["B", "4j", 0.5, 0, 0.3824]], "relaxed_in": "r²SCAN", "starting_structure": "a calculated one from the Alexandria database"}, "ground_state": {"method": "r²SCAN", "program": "dft", "energy_above_hull_meV_per_atom": 95, "magnetic_order": "none"}, "notes_on_the_results": {"notes": ["The free electrons' plasma energy is 2.39 eV (2.5 along a, 2.5 along b and 2.1 along c). The plasmon is given for light polarised along b, where the crystal conducts best. That polarisation's ε₁ first rises through zero at 0.29 eV, but with an ε₂ of 177 that is too damped to count as a plasmon. The lowest zero that is sharp, or has little loss, is the plasmon at 18.47 eV.", "For light polarised along b, the ε₂ of the transitions between bands is already over 1 at 0.3 eV, the lowest energy that is looked at, so no onset is given. A clear window, in which it stays under 1 just above the plasmon, is looked for only where the plasmon lies under 5 eV.", "At 633 nm, depending on the polarisation, it reflects 60% along a, 59% along b and 62% along c, a contrast of 3 points.", "The absorption of a small sphere of it in water has no strong, clear peak between 0.5 and 5 eV, but rises to 58 μm² per μm³ by 5 eV. The sphere's plasmon needs ε₁ near −3.5 and a small ε₂.", "From 4.80 eV to 8 eV, the highest that is looked at, ε₁ is negative for one polarisation and positive for another, and that is the widest of several such stretches. But to count as hyperbolic it has to be larger in size than ε₂ in both, and no such range is 0.05 eV wide. Within that stretch it comes nearest at 7.00 eV, where ε is −1.2 + 4.7i along a, 1.4 + 5.2i along b and −0.64 + 5.3i along c."]}, "run_times": {"this_property": ["r²SCAN single point with independent-particle optics (18 atoms, 7×7×7 k-mesh, 240 bands, k·p interpolation between the k-points): 4.5 min on 4 vCPUs (Intel Xeon)."]}}